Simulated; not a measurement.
{"formula": "Na2Fe(SO4)2·4H2O", "space_group": "P2_1/c", "property": "band gap", "method": {"name": "HSE06, without phonons or spin–orbit coupling", "program": "dft", "known_error": "In our tests on 44 magnetic insulators of 3d metals, HSE06 missed the measured gap, mostly an edge of absorption, by 0.7 eV on average, and was usually too wide."}, "notes": ["Excitations within a partly filled d shell can absorb light far below this gap.", "Coordinates of k are in the reciprocal axes of the conventional cell.", "The remaining notes are on the crystal's structure and ground state.", "r²SCAN+U can choose the wrong magnetic order, or give one to a crystal that really has none."], "caution": "The crystal's structure or ground state is in some doubt; see the notes after the results.", "structure": {"cell": {"a": 5.493, "b": 8.238, "c": 11.145, "beta": 99.56}, "sites": [["Na", "4e", 0.1202, 0.0722, 0.3642], ["Fe", "2a", 0, 0, 0], ["H", "4e", 0.2239, 0.6372, 0.339], ["H", "4e", 0.233, 0.0524, 0.8133], ["H", "4e", 0.2456, 0.7209, 0.0156], ["H", "4e", 0.3302, 0.7034, 0.6414], ["S", "4e", 0.376, 0.2138, 0.6345], ["O", "4e", 0.1256, 0.5371, 0.331], ["O", "4e", 0.1833, 0.7189, 0.5798], ["O", "4e", 0.2102, 0.0861, 0.5777], ["O", "4e", 0.3211, 0.1291, 0.0703], ["O", "4e", 0.3532, 0.2319, 0.7654], ["O", "4e", 0.3615, 0.6725, 0.8713]], "relaxed_in": "r²SCAN+U (U = 2.5 eV on Fe)", "starting_structure": "a measured one from the Crystallography Open Database"}, "values": {"band_gap_eV": 4.36, "gap_type": "direct", "valence_top_at": "zone-boundary point k = (0.5, 0, 0)", "conduction_bottom_at": "zone-boundary point k = (0.5, 0, 0)", "least_direct_gap_eV": 4.36, "sizes_of_the_largest_moments_within_atomic_spheres_μB": {"Fe": 3.51}}, "ground_state": {"method": "r²SCAN+U", "program": "dft", "energy_above_hull_meV_per_atom": 0, "band_gap_eV": 3.67, "magnetic_order": "ferromagnetic", "kind_of_order_is_decided_in_this_method": false}, "notes_on_the_results": {"notes": ["Both edges belong to the minority spin.", "The valence bands are as high at Γ, to within 0.01 eV.", "The remaining notes are on the crystal's structure and ground state.", "The magnetic order is undecided, since the lowest states are too close to rank with confidence."]}, "run_times": {"this_property": ["HSE06 single point with band energies (50 atoms, 18 k-points, bands at 6 k-points, spin-polarised): 2.4 min on 16 vCPUs (AMD EPYC)."]}}